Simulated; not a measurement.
{"series": "Core levels after a step on several surfaces: Si(nPr)Cl₃ binds at X–H and loses Cl as HCl", "what_changes": "the surface", "about": "These values are gathered from the members' own records, and the series may have further members that aren't given here. A pair of members is compared in the methods that have both. The methods disagree on it if two put it in opposite orders, each by more than any stated margin, and it's otherwise too close to tell if one is within that margin. Signs are counted likewise. A percentage is null where the mean size is within the margin. Agreement between methods doesn't show that they're right.", "quantities": [{"quantity": "Si 2p3/2 binding energy from the clean face's vacuum level, in eV", "methods_and_checks": ["Plane-wave PAW DFT in VASP 6.6.1, as the difference of total energies with and without a core hole, corrected on a surface for the hole's periodic images. Each functional takes the same structure, which r²SCAN+rVV10 in our DFT code relaxed, mostly from a learned potential's proposal. Each element's binding energies are tied to one measured line, so the functionals' agreement on their size shows little, and it's their changes between members that test them. The runs have a frozen core, and on our test molecules r²SCAN's 2p shifts of Al, Si, P and S were on average 6 to 7% larger than all-electron PySCF's, by up to 0.6 eV, and some metals' were off by as large a share or more. A small shift whose initial- and final-state parts nearly cancel can be off by a larger one. A member with unlike atoms of an element gives the sort that its note names. Unless the quantity names an element, that atom can be of another element from one member to the next, as the one that binds comes first. Outside metals each face has its own zero, its vacuum level, so a change of binding energy between faces includes that of their potentials, and spectra wouldn't show it as it stands. Members can differ in their site and coverage, and their own records have the known errors."], "members": [{"member": "Si(100)-(2×1), with one H on each dimer atom", "note": "2p3/2 of Si in C3H7Cl2Si, bonded to C and 2 Cl, and to Si of the surface; its sort is unchecked against measurements", "r²SCAN": 106.17, "HSE06": 106.24, "PBEsol": 106.1}, {"member": "amorphous SiO₂ with 4.1 OH per nm²", "note": "2p3/2 of Si in C3H7Cl2Si, bonded to C and 2 Cl, and to O of the surface; its sort is unchecked against measurements", "r²SCAN": 108.47, "HSE06": 108.54, "PBEsol": 108.28}, {"member": "hydroxylated monoclinic HfO₂(-111), with 2.3 terminal OH and 2.3 bridging OH per nm²", "note": "2p3/2 of Si in C3H7Cl2Si, bonded to C and 2 Cl, and to 2 O of the surface; its sort is unchecked against measurements", "r²SCAN": 106.88, "HSE06": 107.0, "PBEsol": 106.73}, {"member": "hydroxylated α-Al₂O₃(0001), with 15.3 bridging OH per nm²", "note": "2p3/2 of Si in C3H7Cl2Si, bonded to C and 2 Cl, and to O of the surface; its sort is unchecked against measurements", "r²SCAN": 106.57, "HSE06": 106.63, "PBEsol": 106.43}, {"member": "α-cristobalite SiO₂(101) with 4.9 single silanols per nm²", "note": "2p3/2 of Si in C3H7Cl2Si, bonded to C and 2 Cl, and to O of the surface; its sort is unchecked against measurements", "r²SCAN": 108.5, "HSE06": 108.57, "PBEsol": 108.32}, {"member": "β-Si₃N₄(0001) with 6.0 NH₂ and 6.0 NH per nm²", "note": "2p3/2 of Si in C3H7Cl2Si, bonded to C and 2 Cl, and to N of the surface; its own record has a doubt; its sort is unchecked against measurements", "r²SCAN": 106.33, "HSE06": 106.4, "PBEsol": 106.18}], "agreement": {"margin": 0.1, "all methods": {"on_each_member's_sign": {"agree": 6, "disagree": 0}, "on_each_pair's_order": {"agree": 13, "disagree": 0, "too_close_to_tell": 2}}, "HSE06 against r²SCAN": {"on_each_member's_sign": {"agree": 6, "disagree": 0}, "on_each_pair's_order": {"agree": 14, "disagree": 0, "too_close_to_tell": 1}, "mean_difference": 0.0767, "mean_absolute_difference_as_percent_of_the_mean_size": 0.1, "mean_absolute_difference_in_changes_between_members_as_percent_of_their_mean_size": 1.6}, "PBEsol against r²SCAN": {"on_each_member's_sign": {"agree": 6, "disagree": 0}, "on_each_pair's_order": {"agree": 13, "disagree": 0, "too_close_to_tell": 2}, "mean_difference": -0.147, "mean_absolute_difference_as_percent_of_the_mean_size": 0.1, "mean_absolute_difference_in_changes_between_members_as_percent_of_their_mean_size": 3.9}}}, {"quantity": "Cl 2p3/2 binding energy from the clean face's vacuum level, in eV", "methods_and_checks": ["Plane-wave PAW DFT in VASP 6.6.1, as the difference of total energies with and without a core hole, corrected on a surface for the hole's periodic images. Each functional takes the same structure, which r²SCAN+rVV10 in our DFT code relaxed, mostly from a learned potential's proposal. Each element's binding energies are tied to one measured line, so the functionals' agreement on their size shows little, and it's their changes between members that test them. The runs have a frozen core, and on our test molecules r²SCAN's 2p shifts of Al, Si, P and S were on average 6 to 7% larger than all-electron PySCF's, by up to 0.6 eV, and some metals' were off by as large a share or more. A small shift whose initial- and final-state parts nearly cancel can be off by a larger one. A member with unlike atoms of an element gives the sort that its note names. Unless the quantity names an element, that atom can be of another element from one member to the next, as the one that binds comes first. Outside metals each face has its own zero, its vacuum level, so a change of binding energy between faces includes that of their potentials, and spectra wouldn't show it as it stands. Members can differ in their site and coverage, and their own records have the known errors."], "members": [{"member": "Si(100)-(2×1), with one H on each dimer atom", "note": "2p3/2 of Cl in C3H7Cl2Si, bonded to Si; its sort is unchecked against measurements", "r²SCAN": 204.23, "HSE06": 204.19, "PBEsol": 204.19}, {"member": "amorphous SiO₂ with 4.1 OH per nm²", "note": "2p3/2 of Cl in C3H7Cl2Si, bonded to Si; its sort is unchecked against measurements", "r²SCAN": 205.78, "HSE06": 205.78, "PBEsol": 205.72}, {"member": "hydroxylated monoclinic HfO₂(-111), with 2.3 terminal OH and 2.3 bridging OH per nm²", "note": "2p3/2 of Cl in C3H7Cl2Si, bonded to Si, and to Hf of the surface; its sort is unchecked against measurements", "r²SCAN": 204.0, "HSE06": 204.0, "PBEsol": 203.99}, {"member": "hydroxylated α-Al₂O₃(0001), with 15.3 bridging OH per nm²", "note": "2p3/2 of Cl in C3H7Cl2Si, bonded to Si; its sort is unchecked against measurements", "r²SCAN": 203.93, "HSE06": 203.91, "PBEsol": 203.92}, {"member": "α-cristobalite SiO₂(101) with 4.9 single silanols per nm²", "note": "2p3/2 of Cl in C3H7Cl2Si, bonded to Si; its sort is unchecked against measurements", "r²SCAN": 205.76, "HSE06": 205.76, "PBEsol": 205.73}, {"member": "β-Si₃N₄(0001) with 6.0 NH₂ and 6.0 NH per nm²", "note": "2p3/2 of Cl in C3H7Cl2Si, bonded to Si; its own record has a doubt; its sort is unchecked against measurements", "r²SCAN": 203.98, "HSE06": 203.97, "PBEsol": 203.94}], "agreement": {"margin": 0.1, "all methods": {"on_each_member's_sign": {"agree": 6, "disagree": 0}, "on_each_pair's_order": {"agree": 11, "disagree": 0, "too_close_to_tell": 4}}, "HSE06 against r²SCAN": {"on_each_member's_sign": {"agree": 6, "disagree": 0}, "on_each_pair's_order": {"agree": 11, "disagree": 0, "too_close_to_tell": 4}, "mean_difference": -0.0117, "mean_absolute_difference_as_percent_of_the_mean_size": 0.0, "mean_absolute_difference_in_changes_between_members_as_percent_of_their_mean_size": 1.8}, "PBEsol against r²SCAN": {"on_each_member's_sign": {"agree": 6, "disagree": 0}, "on_each_pair's_order": {"agree": 11, "disagree": 0, "too_close_to_tell": 4}, "mean_difference": -0.0317, "mean_absolute_difference_as_percent_of_the_mean_size": 0.0, "mean_absolute_difference_in_changes_between_members_as_percent_of_their_mean_size": 2.4}}}, {"quantity": "C 1s binding energy from the clean face's vacuum level, in eV", "methods_and_checks": ["Plane-wave PAW DFT in VASP 6.6.1, as the difference of total energies with and without a core hole, corrected on a surface for the hole's periodic images. Each functional takes the same structure, which r²SCAN+rVV10 in our DFT code relaxed, mostly from a learned potential's proposal. Each element's binding energies are tied to one measured line, so the functionals' agreement on their size shows little, and it's their changes between members that test them. The runs have a frozen core, and on our test molecules r²SCAN's 2p shifts of Al, Si, P and S were on average 6 to 7% larger than all-electron PySCF's, by up to 0.6 eV, and some metals' were off by as large a share or more. A small shift whose initial- and final-state parts nearly cancel can be off by a larger one. A member with unlike atoms of an element gives the sort that its note names. Unless the quantity names an element, that atom can be of another element from one member to the next, as the one that binds comes first. Outside metals each face has its own zero, its vacuum level, so a change of binding energy between faces includes that of their potentials, and spectra wouldn't show it as it stands. Members can differ in their site and coverage, and their own records have the known errors."], "members": [{"member": "Si(100)-(2×1), with one H on each dimer atom", "note": "1s of C in C3H7Cl2Si, bonded to 2 H, C and Si; its sort is unchecked against measurements", "r²SCAN": 289.0, "HSE06": 289.03, "PBEsol": 289.05}, {"member": "amorphous SiO₂ with 4.1 OH per nm²", "note": "1s of C in C3H7Cl2Si, bonded to 2 H, C and Si; its sort is unchecked against measurements", "r²SCAN": 290.08, "HSE06": 290.14, "PBEsol": 290.13}, {"member": "hydroxylated monoclinic HfO₂(-111), with 2.3 terminal OH and 2.3 bridging OH per nm²", "note": "1s of C in C3H7Cl2Si, bonded to 2 H, C and Si; its sort is unchecked against measurements", "r²SCAN": 288.47, "HSE06": 288.53, "PBEsol": 288.59}, {"member": "hydroxylated α-Al₂O₃(0001), with 15.3 bridging OH per nm²", "note": "1s of C in C3H7Cl2Si, bonded to 2 H, C and Si; its sort is unchecked against measurements", "r²SCAN": 288.38, "HSE06": 288.43, "PBEsol": 288.47}, {"member": "α-cristobalite SiO₂(101) with 4.9 single silanols per nm²", "note": "1s of C in C3H7Cl2Si, bonded to 2 H, C and Si; its sort is unchecked against measurements", "r²SCAN": 290.18, "HSE06": 290.24, "PBEsol": 290.25}, {"member": "β-Si₃N₄(0001) with 6.0 NH₂ and 6.0 NH per nm²", "note": "1s of C in C3H7Cl2Si, bonded to 2 H, C and Si; its own record has a doubt; its sort is unchecked against measurements", "r²SCAN": 288.69, "HSE06": 288.74, "PBEsol": 288.75}], "agreement": {"margin": 0.1, "all methods": {"on_each_member's_sign": {"agree": 6, "disagree": 0}, "on_each_pair's_order": {"agree": 13, "disagree": 0, "too_close_to_tell": 2}}, "HSE06 against r²SCAN": {"on_each_member's_sign": {"agree": 6, "disagree": 0}, "on_each_pair's_order": {"agree": 13, "disagree": 0, "too_close_to_tell": 2}, "mean_difference": 0.0517, "mean_absolute_difference_as_percent_of_the_mean_size": 0.0, "mean_absolute_difference_in_changes_between_members_as_percent_of_their_mean_size": 1.3}, "PBEsol against r²SCAN": {"on_each_member's_sign": {"agree": 6, "disagree": 0}, "on_each_pair's_order": {"agree": 13, "disagree": 0, "too_close_to_tell": 2}, "mean_difference": 0.0733, "mean_absolute_difference_as_percent_of_the_mean_size": 0.0, "mean_absolute_difference_in_changes_between_members_as_percent_of_their_mean_size": 3.4}}}, {"quantity": "shift from the substrate's own line, of a surface atom that the species has changed, in eV", "methods_and_checks": ["Plane-wave PAW DFT in VASP 6.6.1, as the difference of total energies with and without a core hole, corrected on a surface for the hole's periodic images. Each functional takes the same structure, which r²SCAN+rVV10 in our DFT code relaxed, mostly from a learned potential's proposal. Each element's binding energies are tied to one measured line, so the functionals' agreement on their size shows little, and it's their changes between members that test them. The runs have a frozen core, and on our test molecules r²SCAN's 2p shifts of Al, Si, P and S were on average 6 to 7% larger than all-electron PySCF's, by up to 0.6 eV, and some metals' were off by as large a share or more. A small shift whose initial- and final-state parts nearly cancel can be off by a larger one. A member with unlike atoms of an element gives the sort that its note names. Unless the quantity names an element, that atom can be of another element from one member to the next, as the one that binds comes first. Outside metals each face has its own zero, its vacuum level, so a change of binding energy between faces includes that of their potentials, and spectra wouldn't show it as it stands. Members can differ in their site and coverage, and their own records have the known errors."], "members": [{"member": "Si(100)-(2×1), with one H on each dimer atom", "note": "2p3/2 of surface Si bonded to 3 Si, and to Si of the species; its sort is unchecked against measurements", "r²SCAN": 0.14, "HSE06": 0.16, "PBEsol": 0.13}, {"member": "amorphous SiO₂ with 4.1 OH per nm²", "note": "1s of surface O bonded to Si, and to Si of the species; its sort is unchecked against measurements", "r²SCAN": 0.01, "HSE06": 0.0, "PBEsol": 0.02}, {"member": "hydroxylated monoclinic HfO₂(-111), with 2.3 terminal OH and 2.3 bridging OH per nm²", "note": "4f7/2 of surface Hf bonded to 6 O, and to Cl of the species; its sort is unchecked against measurements", "r²SCAN": 0.22, "HSE06": 0.24, "PBEsol": 0.2}, {"member": "hydroxylated α-Al₂O₃(0001), with 15.3 bridging OH per nm²", "note": "1s of surface O bonded to 2 Al, and to Si of the species; its sort is unchecked against measurements", "r²SCAN": 0.99, "HSE06": 0.99, "PBEsol": 0.95}, {"member": "α-cristobalite SiO₂(101) with 4.9 single silanols per nm²", "note": "1s of surface O bonded to Si, and to Si of the species; its sort is unchecked against measurements", "r²SCAN": 0.2, "HSE06": 0.19, "PBEsol": 0.2}, {"member": "β-Si₃N₄(0001) with 6.0 NH₂ and 6.0 NH per nm²", "note": "1s of surface N bonded to H and Si, and to Si of the species; its own record has a doubt; its sort is unchecked against measurements", "r²SCAN": 1.11, "HSE06": 1.11, "PBEsol": 1.05}], "agreement": {"margin": 0.1, "all methods": {"on_each_member's_sign": {"agree": 5, "disagree": 0, "too_close_to_tell": 1}, "on_each_pair's_order": {"agree": 11, "disagree": 0, "too_close_to_tell": 4}}, "HSE06 against r²SCAN": {"on_each_member's_sign": {"agree": 5, "disagree": 0, "too_close_to_tell": 1}, "on_each_pair's_order": {"agree": 12, "disagree": 0, "too_close_to_tell": 3}, "mean_difference": 0.00333, "mean_absolute_difference_as_percent_of_the_mean_size": 2.2, "mean_absolute_difference_in_changes_between_members_as_percent_of_their_mean_size": 3.0}, "PBEsol against r²SCAN": {"on_each_member's_sign": {"agree": 5, "disagree": 0, "too_close_to_tell": 1}, "on_each_pair's_order": {"agree": 11, "disagree": 0, "too_close_to_tell": 4}, "mean_difference": -0.02, "mean_absolute_difference_as_percent_of_the_mean_size": 5.2, "mean_absolute_difference_in_changes_between_members_as_percent_of_their_mean_size": 5.9}}}]}